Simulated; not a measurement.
{"formula": "BeTe0.754Se0.246", "space_group": "F-43m", "property": "random alloy", "of": {"alloy": "BeTe1-xSex", "x": 0.246}, "method": {"name": "r²SCAN on a special quasirandom cell of 130 atoms, at 0 K and without the entropy of mixing; the gap is HSE06's without spin–orbit coupling, self-consistent on one k-point, plus what a dense mesh adds in the end members, and with degenerate band edges averaged", "program": "The DFT code, and icet 4.0 for the arrangement", "known_error": "In our tests on 14 alloys of tetrahedral semiconductors, the gap (with spin–orbit coupling, where that was calculated) was on average 0.2 eV narrower than the measured one (mostly at low temperature); and outside the nitrides the bowing was on average 0.1 eV off, and usually too small."}, "notes": ["The distances are means over each shared site's 4 nearest atoms.", "The formation energy is relative to hcp Be, trigonal Te and trigonal Se."], "values": {"band_gap_eV": 2.74, "band_gap_with_spin_orbit_eV": 2.48, "gap_type": "indirect", "valence_top_at": "Γ", "conduction_bottom_at": "X", "bowing_at_this_x_eV": 0.81, "end_members_gaps_in_this_structure_eV": {"BeTe": 2.7, "BeSe": 3.49}, "mixing_energy_meV_per_atom": 24.9, "interaction_parameter_eV_per_shared_site": 0.268, "formation_energy_eV_per_atom": -0.557, "density_g_per_cm3": 4.87, "volume_Å3_per_atom": 21.23, "volume_above_vegards_law_percent": 0.1, "mean_nearest_neighbour_distances_Å": {"Be–Te": 2.44, "Be–Se": 2.29}}, "structure": {"cell": {"a": 5.538}, "sites": [["Be", "4a", 0, 0, 0], [{"Te": 0.754, "Se": 0.246}, "4c", 0.25, 0.25, 0.25]], "relaxed_in": "r²SCAN", "starting_structure": "one between the relaxed BeTe and BeSe, both begun in the structure of BeTe, which is a calculated one from the Materials Project"}, "ground_state": {"method": "r²SCAN", "program": "dft", "energy_above_hull_meV_per_atom": 25}, "notes_on_the_results": {"notes": ["The gap with spin–orbit coupling is HSE06's, less the 0.26 eV that the coupling takes from r²SCAN's gap in this cell.", "The structure is the supercell's average, in BeTe's symmetry, and the atoms lie up to 0.20 Å from its sites. A learned potential took the relaxation's first steps, and DFT finished it."]}, "run_times": {"this_property": ["r²SCAN single point, 3 runs (2 atoms): from 3 s (5×5×5 k-mesh) to 4 s (9×9×9 k-mesh) on 4 vCPUs (Intel Xeon), summing to 11 s.", "r²SCAN relaxation (2 atoms, 6×6×6 k-mesh, 4 steps): 5 s on 4 vCPUs (Intel Xeon).", "r²SCAN single point with band energies, 2 runs (2 atoms, 6×6×6 k-mesh): 4 s (bands at 5 k-points) and 6 s (bands at 52 k-points) on 4 vCPUs (Intel Xeon).", "r²SCAN+SOC single point with band energies, 2 runs (2 atoms, 5×5×5 k-mesh): 4 s (bands at 9 k-points) and 5 s (with a search for the band edges over many further k-points) on 4 vCPUs (Intel Xeon).", "The learned potential PET-MAD, first guess at the structure, which DFT may not use (2 atoms): 9 s on 4 vCPUs (AMD EPYC).", "r²SCAN single point, 4 runs (2 atoms): from 4 s (7×7×7 k-mesh, spin-polarised) to 9 s (520 k-points) on 4 vCPUs (AMD EPYC), summing to 25 s.", "r²SCAN relaxation (2 atoms, 7×7×7 k-mesh, 4 steps): 5 s on 4 vCPUs (AMD EPYC).", "r²SCAN relaxation (130 atoms, 2×2×2 k-mesh, 4 steps): 2.0 min on 16 vCPUs (AMD EPYC).", "r²SCAN single point with band energies, 4 runs (2 atoms): from 3 s (7×7×7 k-mesh, bands at 68 k-points) to 6 s (65 k-points, bands at 2 k-points) on 4 vCPUs (AMD EPYC), summing to 18 s.", "r²SCAN single point with band energies (130 atoms, 1 k-point, bands at 4 k-points): 42 s on 16 vCPUs (AMD EPYC).", "The learned potential PET-MAD, relaxations of the shaken end members, with the choice of their supercell (130 atoms): 77 s on 4 vCPUs (AMD EPYC).", "HSE06 single point with band energies, 4 runs (2 atoms, bands at 2 k-points): from 5 s (6×6×6 k-mesh) to 10 s (65 k-points) on 16 vCPUs (AMD EPYC), summing to 28 s.", "icet and the learned potential PET-MAD, search for a special quasirandom structure, and its relaxation to start DFT from (130 atoms): 57 s on 4 vCPUs (AMD EPYC).", "r²SCAN+SOC single point with band energies, 2 runs (2 atoms, 65 k-points, bands at 2 k-points): 7 to 9 s each on 4 vCPUs (AMD EPYC).", "r²SCAN+SOC single point with band energies (130 atoms, 1 k-point, bands at 2 k-points): 2.4 min on 16 vCPUs (AMD EPYC).", "HSE06 single point with unfolded bands (130 atoms, 1 k-point, bands at 2 k-points): 21 min on 32 vCPUs (AMD EPYC).", "Together these used 13 vCPU-hours.", "Of these, the runs added for a random alloy's supercell (methods run: r²SCAN, a learned potential, HSE06, r²SCAN+SOC) used 13 vCPU-hours.", "A calculation may also rest on runs that weren't added for it.", "Its runs, timed or not, include those on its pure end members."]}}